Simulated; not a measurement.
{"material": "amorphous SiO₂/largely crystalline HfO₂ with an oxide layer of 50% Po and 50% Th", "family": "dipole layers between amorphous silica and largely crystalline hafnia", "design": {"dopant": "Th", "codopant": "Po", "share": 50}, "added_cations_1e14_per_cm2": {"Po": 3.63, "Th": 3.63}, "method": "Learned potentials made this structure. NEP89 quenched the two films, and PET-MAD relaxed them, and then, with every mass set to 25 u, melted the middle of the stack at 5000 K, held it at 3200 K for 4.5 ps, cooled it to 1400 K in 9 ps and then to 100 K, and relaxed it. r²SCAN at 500 eV (PAW, Γ point, dipole correction) then relaxed it for up to 12 steps, towards 0.12 eV/Å. Atoms tagged 0 stayed where the potentials put them, and those tagged 2 moved as one body. The undoped stacks' and crystalline oxides' values were calculated beforehand in the DFT code, with the same PAW files. A threshold shift is the vacuum step of a blank, which is the same stack with a layer of HfO₂, less this stack's.", "check_against_measurements": "This method missed its check: for six elements, differences between mean shifts were 0.32 V off, where 0.25 was allowed and predicting no change gives 0.44. That supports a large change's direction, and not its size. The other quantities are unchecked. No measured shift was compared for Po. No measured shift was compared for Th.", "limits": "There is no silicon channel, gate metal or fixed charge, and the layer was put at the interface by hand. The potentials have no explicit long-range electrostatics. PET-MAD's energies favour large dipoles more than r²SCAN's do, so it probably exaggerates differences between layers. The slab's free faces can set its gap. The melt's height is fixed by an assumed volume for each oxide, which the added thickness mostly repeats.", "note": "This is one small glass. Its step scatters from glass to glass by 0.6 to 1.2 V, depending on the layer, so only the mean of many is a prediction. A state's shares are as the DFT code divides it among the atoms, and another division would give other shares.", "zero_of_the_shifts": "The blank only adds HfO₂ to HfO₂, which should shift nothing, yet its vacuum step lies 0.26 ± 0.05 V from that of the stack with no layer, for an unknown cause. So the zero of these shifts is unsure by about that much, and those from the blank were mostly more negative than the measured ones.", "threshold_shift_of_all_cells_V": {"mean": -0.834, "standard_error": 0.07, "cells": 127, "mean_from_the_stack_with_no_layer": -0.569}, "r2SCAN": {"vacuum_step_hafnia_less_silica_eV": -1.353, "slab_gap_eV": 3.371, "highest_filled_state_shares": {"O": 0.94, "Si": 0.0, "Hf": 0.05, "Th": 0.0, "Po": 0.01}, "lowest_empty_state_shares": {"O": 0.48, "Si": 0.03, "Hf": 0.01, "Th": 0.01, "Po": 0.47}, "threshold_shift_V": 0.263, "largest_force_left_eV_per_angstrom": 0.818, "dopants": {"Po": {"effective_coordination_number": 3.24, "oxygen_bond_angstrom": 2.052, "share_of_its_oxygens_on_Si": 0.29, "share_of_its_oxygens_on_Hf": 0.43}, "Th": {"effective_coordination_number": 5.48, "oxygen_bond_angstrom": 2.316, "share_of_its_oxygens_on_Si": 0.33, "share_of_its_oxygens_on_Hf": 0.62}}, "Si_O_Si_bridges": 41, "oxygens_on_one_Si": 14, "O_O_bonds": 0}, "structure_from_the_learned_potentials": {"cell_angstrom": [10.5, 10.5, 30.0], "elements": "O O O Si O O Si Si O O O O O O Si O O Si Si O O O Si O O Si Si Si Si O O O Si Si O O O O O O O O O Si O Si O O O O O O Si Si Si O Si O Si O Si O O Si O Si Si O O O O O O O Hf Hf O O O Hf O O O Hf O Hf Hf O O O O Hf O Hf O O Hf O Hf O Hf O O Hf O Hf O O O O O O Hf O O O O Hf Hf Hf O O O O O Hf O Hf O O O Hf Hf Hf O O Hf O Hf O O O O O Th O O O O Th O O Po O O O O Po O Th Po O Po Th O O O O", "tags": "010101000100110001111001111100000010100001110011001100111000000011110011212111122111122221111111211112222122122221112211222111121211211221221121111111111111111111111111", "positions_angstrom": [[1.491, 1.993, 8.952], [2.128, 3.989, 10.492], [9.067, 2.102, 5.446], [5.967, 9.585, 10.976], [9.126, 8.83, 7.604], [1.251, 5.828, 11.862], [10.117, 4.784, 8.328], [3.852, 3.66, 6.615], [1.049, 8.034, 7.67], [5.024, 8.486, 10.304], [8.272, 7.332, 5.603], [5.706, 0.946, 8.173], [7.412, 2.144, 9.872], [0.437, 10.122, 9.103], [5.2, 6.271, 7.23], [8.322, 10.027, 5.408], [3.523, 3.583, 8.175], [1.082, 0.772, 9.995], [0.715, 4.557, 11.062], [9.149, 6.994, 12.354], [8.429, 8.014, 14.677], [2.605, 4.09, 5.703], [10.39, 8.672, 8.606], [2.413, 0.295, 10.835], [2.784, 0.296, 15.397], [10.252, 2.083, 12.515], [8.714, 6.596, 13.874], [7.854, 1.73, 16.416], [1.323, 4.971, 6.077], [8.034, 4.657, 5.8], [4.728, 7.453, 6.224], [4.507, 6.543, 8.677], [7.152, 0.854, 8.924], [3.943, 8.838, 6.52], [2.656, 7.487, 10.296], [4.949, 4.838, 6.525], [10.14, 4.772, 9.909], [9.481, 3.463, 7.624], [6.614, 1.457, 5.727], [8.233, 0.871, 7.705], [0.058, 4.29, 5.338], [7.078, 10.054, 9.879], [3.373, 2.062, 12.718], [3.9, 7.88, 9.344], [1.112, 4.947, 7.705], [1.286, 8.006, 6.058], [0.077, 1.386, 11.091], [3.956, 2.243, 10.186], [4.82, 10.1, 6.093], [6.773, 6.34, 7.491], [8.635, 1.887, 12.78], [9.954, 7.938, 9.997], [9.26, 3.594, 6.007], [5.319, 1.043, 6.583], [2.745, 2.959, 9.39], [3.134, 6.991, 12.992], [3.66, 1.204, 11.398], [9.29, 6.03, 7.688], [9.034, 8.709, 5.979], [0.013, 8.662, 5.33], [8.076, 6.075, 6.607], [2.578, 8.879, 5.669], [1.52, 6.485, 5.58], [8.101, 0.973, 6.082], [6.655, 9.079, 12.307], [2.087, 7.233, 11.799], [9.908, 8.248, 11.623], [0.976, 8.356, 12.101], [3.565, 8.89, 8.099], [4.25, 2.17, 6.187], [5.008, 0.317, 11.497], [3.367, 5.4, 15.522], [6.822, 5.272, 23.964], [3.069, 0.765, 19.8], [4.11, 5.509, 24.064], [6.679, 10.171, 18.265], [6.038, 5.637, 16.786], [2.528, 6.576, 21.143], [10.101, 10.0, 15.053], [4.227, 1.607, 24.103], [8.134, 0.158, 24.106], [0.95, 4.272, 16.036], [7.702, 3.87, 20.999], [9.652, 9.03, 20.57], [2.392, 5.588, 18.062], [6.892, 7.2, 23.277], [1.328, 3.465, 22.494], [5.189, 7.222, 24.497], [10.408, 3.39, 24.083], [3.707, 8.148, 16.177], [2.128, 3.76, 20.699], [4.655, 1.852, 19.476], [5.507, 7.568, 14.314], [6.128, 6.95, 18.254], [8.267, 1.184, 21.703], [9.348, 2.222, 16.037], [9.485, 8.98, 23.899], [9.145, 4.093, 18.887], [3.703, 4.88, 20.346], [8.576, 9.649, 19.051], [8.288, 2.323, 19.831], [7.951, 7.958, 24.67], [8.237, 6.082, 22.133], [9.1, 5.009, 23.657], [5.618, 1.856, 22.67], [5.608, 5.717, 14.857], [2.641, 2.016, 23.022], [4.821, 5.296, 22.249], [0.921, 9.954, 20.527], [2.256, 4.922, 23.501], [2.905, 10.399, 24.263], [8.41, 8.913, 22.188], [6.312, 3.778, 22.515], [10.202, 7.218, 20.398], [3.238, 9.415, 21.967], [10.002, 6.546, 17.306], [10.184, 6.669, 24.143], [4.1, 8.836, 23.733], [0.846, 0.94, 15.659], [4.637, 1.24, 15.694], [4.558, 3.557, 24.578], [5.418, 10.417, 24.223], [7.945, 3.196, 23.562], [7.793, 0.068, 16.374], [3.976, 3.529, 18.532], [1.184, 0.939, 18.929], [0.403, 10.369, 17.461], [9.312, 1.701, 23.44], [5.07, 3.381, 20.747], [0.133, 0.252, 24.051], [5.03, 0.875, 17.61], [8.995, 5.527, 20.282], [6.754, 0.016, 22.598], [2.733, 3.865, 17.001], [6.338, 0.801, 20.046], [2.804, 7.25, 23.959], [1.614, 0.12, 22.53], [5.325, 8.876, 18.959], [1.22, 6.727, 22.752], [5.725, 8.671, 22.33], [0.34, 1.716, 22.044], [10.446, 5.013, 22.026], [0.762, 8.696, 22.866], [1.907, 8.265, 18.241], [9.368, 8.712, 16.822], [3.594, 2.917, 15.404], [7.567, 6.556, 19.458], [7.763, 4.591, 11.34], [10.085, 1.723, 19.569], [3.286, 8.409, 19.944], [7.458, 5.61, 14.124], [7.155, 8.378, 17.267], [9.532, 4.734, 16.396], [5.458, 10.282, 14.601], [9.266, 9.62, 12.127], [6.584, 2.155, 15.492], [9.967, 5.854, 14.62], [6.956, 2.957, 11.742], [0.167, 3.658, 12.274], [2.851, 4.128, 13.551], [2.012, 6.978, 16.645], [1.744, 2.096, 17.357], [3.949, 8.816, 14.238], [7.924, 10.069, 13.785], [7.479, 1.903, 18.013], [4.554, 6.47, 19.431], [4.888, 4.494, 13.386], [0.644, 1.731, 13.798]]}, "structure_after_r2SCAN": {"cell_angstrom": [10.5, 10.5, 30.0], "elements": "O O O Si O O Si Si O O O O O O Si O O Si Si O O O Si O O Si Si Si Si O O O Si Si O O O O O O O O O Si O Si O O O O O O Si Si Si O Si O Si O Si O O Si O Si Si O O O O O O O Hf Hf O O O Hf O O O Hf O Hf Hf O O O O Hf O Hf O O Hf O Hf O Hf O O Hf O Hf O O O O O O Hf O O O O Hf Hf Hf O O O O O Hf O Hf O O O Hf Hf Hf O O Hf O Hf O O O O O Th O O O O Th O O Po O O O O Po O Th Po O Po Th O O O O", "tags": "010101000100110001111001111100000010100001110011001100111000000011110011212111122111122221111111211112222122122221112211222111121211211221221121111111111111111111111111", "positions_angstrom": [[1.491, 1.993, 8.952], [2.124, 3.921, 10.538], [9.067, 2.102, 5.446], [6.007, 9.527, 10.931], [9.126, 8.83, 7.604], [1.326, 5.776, 11.887], [10.117, 4.784, 8.328], [3.852, 3.66, 6.615], [1.049, 8.034, 7.67], [4.97, 8.474, 10.326], [8.272, 7.332, 5.603], [5.706, 0.946, 8.173], [7.419, 2.112, 9.896], [0.401, 10.13, 9.123], [5.2, 6.271, 7.23], [8.322, 10.027, 5.408], [3.523, 3.583, 8.175], [1.115, 0.756, 9.992], [0.712, 4.552, 11.076], [9.33, 6.891, 12.334], [8.405, 8.067, 14.511], [2.605, 4.09, 5.703], [10.39, 8.672, 8.606], [2.49, 0.227, 10.731], [2.952, 0.127, 15.17], [10.325, 2.114, 12.552], [8.981, 6.631, 13.907], [7.987, 1.613, 16.36], [1.323, 4.971, 6.077], [8.034, 4.657, 5.8], [4.728, 7.453, 6.224], [4.507, 6.543, 8.677], [7.152, 0.854, 8.924], [3.943, 8.838, 6.52], [2.622, 7.426, 10.232], [4.949, 4.838, 6.525], [10.174, 4.805, 9.907], [9.481, 3.463, 7.624], [6.614, 1.457, 5.727], [8.233, 0.871, 7.705], [0.058, 4.29, 5.338], [7.094, 9.997, 9.817], [3.475, 1.928, 12.665], [3.881, 7.87, 9.329], [1.112, 4.947, 7.705], [1.286, 8.006, 6.058], [0.205, 1.38, 11.158], [3.98, 2.243, 10.156], [4.82, 10.1, 6.093], [6.773, 6.34, 7.491], [8.728, 1.85, 12.816], [10.04, 7.859, 9.967], [9.26, 3.594, 6.007], [5.319, 1.043, 6.583], [2.748, 2.946, 9.385], [3.3, 6.885, 12.85], [3.729, 1.13, 11.304], [9.29, 6.03, 7.688], [9.034, 8.709, 5.979], [0.013, 8.662, 5.33], [8.076, 6.075, 6.607], [2.578, 8.879, 5.669], [1.52, 6.485, 5.58], [8.101, 0.973, 6.082], [6.615, 8.993, 12.291], [2.149, 7.171, 11.764], [10.0, 8.178, 11.584], [1.064, 8.312, 12.105], [3.565, 8.89, 8.099], [4.25, 2.17, 6.187], [5.111, 0.319, 11.413], [3.671, 5.178, 15.312], [7.108, 4.934, 23.75], [3.294, 0.549, 19.663], [4.396, 5.171, 23.85], [6.952, 9.856, 18.087], [6.406, 5.33, 16.729], [2.844, 6.232, 20.93], [10.287, 9.951, 14.839], [4.513, 1.269, 23.89], [8.42, -0.18, 23.892], [1.159, 4.289, 16.149], [8.092, 3.542, 20.743], [9.932, 8.644, 20.363], [2.969, 5.535, 17.905], [7.178, 6.862, 23.064], [1.614, 3.127, 22.281], [5.474, 6.884, 24.283], [10.694, 3.052, 23.87], [3.799, 8.012, 15.872], [2.437, 3.453, 20.504], [4.921, 1.537, 19.293], [5.752, 7.183, 14.231], [6.519, 6.674, 18.177], [8.558, 0.824, 21.492], [9.438, 2.223, 16.037], [9.77, 8.642, 23.685], [9.496, 3.999, 18.511], [4.041, 4.553, 20.163], [8.874, 9.419, 18.888], [8.507, 1.885, 19.746], [8.237, 7.62, 24.457], [8.523, 5.744, 21.919], [9.386, 4.671, 23.444], [5.903, 1.518, 22.457], [5.996, 5.376, 14.79], [2.927, 1.678, 22.808], [5.106, 4.958, 22.035], [1.111, 9.693, 20.312], [2.542, 4.584, 23.287], [3.191, 10.06, 24.049], [8.695, 8.575, 21.975], [6.598, 3.44, 22.302], [10.658, 6.858, 20.452], [3.499, 9.057, 21.73], [10.334, 6.43, 17.519], [10.469, 6.331, 23.93], [4.386, 8.498, 23.52], [1.106, 0.805, 15.514], [4.772, 0.993, 15.608], [4.843, 3.219, 24.364], [5.704, 10.079, 24.01], [8.231, 2.858, 23.348], [8.023, -0.064, 16.277], [4.243, 3.248, 18.372], [1.414, 0.719, 18.777], [0.604, 10.222, 17.268], [9.598, 1.363, 23.227], [5.456, 3.064, 20.524], [0.418, -0.086, 23.837], [5.229, 0.542, 17.48], [9.394, 5.259, 20.118], [7.04, -0.322, 22.384], [2.986, 3.708, 16.883], [6.574, 0.397, 19.918], [3.089, 6.912, 23.746], [1.9, -0.218, 22.316], [5.565, 8.528, 18.66], [1.506, 6.389, 22.538], [6.011, 8.333, 22.117], [0.611, 1.386, 21.831], [10.72, 4.643, 21.812], [1.048, 8.358, 22.653], [2.123, 8.144, 18.02], [9.675, 8.517, 16.534], [3.794, 2.726, 15.292], [8.013, 6.44, 19.39], [7.655, 4.627, 11.226], [10.361, 1.666, 19.347], [3.578, 8.0, 19.718], [7.901, 5.43, 14.174], [7.524, 8.089, 17.13], [9.722, 4.668, 16.566], [5.706, 10.064, 14.614], [9.285, 9.538, 11.986], [6.712, 2.002, 15.416], [10.267, 6.38, 14.898], [6.982, 2.978, 11.74], [0.059, 3.702, 12.26], [3.148, 3.992, 13.441], [2.215, 6.791, 16.506], [2.009, 1.909, 17.209], [4.346, 8.546, 13.988], [8.035, 10.103, 13.697], [7.569, 1.703, 17.958], [5.032, 6.162, 19.428], [5.279, 4.203, 13.266], [0.817, 1.87, 13.794]]}, "run_times": ["melt and quench of 2 cells with the learned potential PET-MAD, 64 runs (168 atoms): 4,283 to 6,099 s each on 4 vCPUs (AMD EPYC).", "r²SCAN relaxation, 128 runs (168 atoms): 510 to 3,477 s each on 16 vCPUs (AMD EPYC, Intel Xeon).", "HSE06 single point, 4 runs (168 atoms): 760 to 1,526 s each on 16 vCPUs (AMD EPYC, Intel Xeon)."]}